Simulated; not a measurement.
{"formula": "Rb3NaZn2F9", "space_group": "P-3m1", "property": "plasma frequency and Fermi velocity", "method": {"name": "r²SCAN", "program": "The DFT code and BoltzTraP2 26.3.1", "known_error": "In our tests on 28 metals, its plasma frequencies missed the measured ones by 13% in the median and were mostly too high, most of all in the magnets Fe and FeSn, at 1.7 and 2.6 times the measured."}, "notes": ["BoltzTraP2 interpolated the bands from 306 irreducible k-points. The sums over the Fermi surface are at 300 K, without spin–orbit coupling. The plasma frequency is Drude's, unscreened. All electrons are taken to have one mean free path λ, which isn't calculated. Correlations that make electrons heavier are left out.", "These are the figures of the magnetic order that is given, and can change much with that order.", "The remaining notes are on the crystal's structure and ground state.", "Without a U, r²SCAN can turn an insulating oxide or halide with moments into a metal.", "r²SCAN can give a metal moments that are too large, or that the real one lacks, and can choose the wrong order."], "caution": "The crystal's structure or ground state is in some doubt; see the notes after the results.", "values": {"plasma_frequency_eV": 0.76, "rms_fermi_velocity_1e5_m_per_s": 1.25, "resistivity_times_mean_free_path_1e-16_ohm_m2": 114, "lowest_plasma_frequency_eV": 0.41, "highest_plasma_frequency_eV": 0.88, "resistivity_times_mean_free_path_along_best_axis_1e-16_ohm_m2": 86.3, "resistivity_times_mean_free_path_along_worst_axis_1e-16_ohm_m2": 311, "spin_polarisation_of_current_percent": -100}, "structure": {"cell": {"a": 5.867, "c": 7.252}, "sites": [["Rb", "1a", 0, 0, 0], ["Rb", "2d", "1/3", "2/3", 0.3443], ["Na", "1b", 0, 0, 0.5], ["Zn", "2d", "1/3", "2/3", 0.8402], ["F", "3e", 0.5, 0, 0], ["F", "6i", 0.1761, 0.8239, 0.6884]], "relaxed_in": "r²SCAN", "starting_structure": "a calculated one from the Alexandria database"}, "ground_state": {"method": "r²SCAN", "program": "dft", "energy_above_hull_meV_per_atom": 5, "magnetic_order": "ferromagnetic", "kind_of_order_is_decided_in_this_method": false}, "notes_on_the_results": {"notes": ["The plasma frequency is 0.88 eV in the ab plane and 0.41 along c, with a root mean square of 0.76.", "The resistivity times λ is 86.3 × 10⁻¹⁶ Ω m² in the ab plane and 311 along c, with a harmonic mean of 114.", "The mean plasma frequency is 0.00 eV for the majority spin and 0.76 eV for the minority spin, which add in squares. In these sums the two spins have 0.00 and 0.20 states per eV and atom. With one relaxation time, the current's spin polarisation is 100%, in favour of the minority spin.", "The remaining notes are on the crystal's structure and ground state.", "The magnetic order is undecided, since the lowest states are too close to rank with confidence.", "The Zn ions lie on a symmetry axis and, by a rough count from the net moment, may have their d level partly filled, and no run started from a Jahn–Teller distortion that alternates from ion to ion. So r²SCAN could have missed a gap that needs such a distortion, or an order of the orbitals or charges.", "The ground state's Fermi level lies about 0.2 eV below a gap of about 6.0 eV, with 1 hole between them for every 15 atoms."]}, "run_times": {"this_property": ["r²SCAN single point with band energies, 5 runs (15 atoms, 486 k-points, spin-polarised): from 8 s (bands at 55 k-points) to 36 s (bands at 320 k-points) on 16 vCPUs, summing to 2.0 min.", "BoltzTraP2, band interpolation and Boltzmann transport, 3 runs (15 atoms, 6 bands): from 3 s (55 irreducible k-points) to 3 s (306 irreducible k-points) on 4 vCPUs (Intel Xeon), summing to 9 s.", "Together these used 32 vCPU-minutes."]}}